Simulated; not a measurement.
{"formula": "Sc3TiO6", "space_group": "P-1", "property": "phonon spectrum", "method": {"name": "harmonic phonons by finite displacements in r²SCAN+U", "program": "Our DFT code for the forces and phonopy 4.13 for the interpolation, with our own scripts for the force constants and sums", "known_error": "In our tests of r²SCAN, 11 of 136 crystals with a measured structure had an imaginary mode, and in 7 crystals whose lowest mode was at 20i to 73i cm⁻¹, VASP's lay within 9 cm⁻¹ of it."}, "notes": ["The force constants are from frozen waves at 8 distinct wavevectors, on a superlattice that is at least 12 Å across.", "The LO–TO splitting is from Born charges and ε∞ found by perturbation theory in our DFT code with PBEsol+U, on the crystal as relaxed in PBEsol+U, with a U of 4 eV on Ti, so the longitudinal modes and the highest frequency are less sure than the rest.", "The optical frequencies at Γ are without the shift of the longitudinal modes.", "The zone's boundary is listed only where a wave doubles the cell.", "The dispersion's lines are in the reciprocal axes of the conventional cell, and run from Γ up to the wave that doubles the primitive cell. A point with * is interpolated, which is least sure for the lowest branches, and can make a real mode imaginary. At ζ = 0 the longitudinal modes have their shift for that direction.", "A negative frequency is an imaginary one.", "Wavevectors q are in the reciprocal axes of the conventional cell.", "The remaining notes are on the crystal's structure and ground state.", "The crystal's structure is within 0.1 Å of space group R-3.", "r²SCAN+U can choose the wrong magnetic order, or give one to a crystal that really has none.", "A U can give moments to a compound with one d electron that really has none, as it does the metal SrVO₃, and VO₂, whose ions really pair.", "With a U, an order of the d orbitals can distort a crystal far more than it really does."], "caution": "Some of these results are doubtful; see the notes after them.", "structure": {"cell": {"a": 6.137, "b": 6.177, "c": 6.183, "alpha": 92.14, "beta": 92.21, "gamma": 91.6}, "sites": [["Sc", "2i", 0.0604, 0.5714, 0.7546], ["Sc", "2i", 0.2471, 0.9408, 0.4324], ["Sc", "2i", 0.4313, 0.2492, 0.9384], ["Ti", "1a", 0, 0, 0], ["Ti", "1h", 0.5, 0.5, 0.5], ["O", "2i", 0.0347, 0.9004, 0.684], ["O", "2i", 0.0985, 0.3133, 0.9634], ["O", "2i", 0.1914, 0.5869, 0.4256], ["O", "2i", 0.3105, 0.9667, 0.0961], ["O", "2i", 0.4081, 0.5748, 0.8143], ["O", "2i", 0.4253, 0.1859, 0.5923]], "relaxed_in": "r²SCAN+U (U = 1.4 eV on Ti)", "starting_structure": "a calculated one from the Alexandria database"}, "values": {"has_imaginary_modes": true, "most_imaginary_frequency_cm-1": -74, "most_imaginary_at": "q = (1/2, 1/2, 0)", "highest_frequency_cm-1": 717, "optical_frequencies_at_gamma_cm-1": [143, 147, 164, 185, 207, 207, 212, 233, 236, 241, 246, 250, 260, 264, 288, 290, 298, 305, 307, 312, 322, 332, 334, 343, 349, 352, 357, 368, 378, 380, 383, 385, 388, 392, 398, 401, 415, 421, 426, 434, 446, 448, 449, 468, 489, 503, 517, 518, 525, 541, 597, 612, 624, 627, 630, 653, 692], "highest_longitudinal_frequency_at_gamma_cm-1": 717, "frequencies_at_zone_boundary_cm-1": {"q = (1/2, 1/2, 0)": [-74, 132, 139, 150, 154, 159, 162, 178, 187, 203, 211, 232, 243, 244, 250, 256, 270, 275, 280, 292, 305, 306, 313, 319, 320, 328, 332, 340, 349, 351, 360, 365, 367, 379, 381, 389, 394, 407, 411, 417, 429, 442, 443, 449, 456, 485, 490, 492, 503, 528, 542, 545, 570, 608, 612, 621, 663, 676, 691, 713], "q = (1/2, 1/2, 1/2)": [22, 140, 143, 144, 149, 156, 169, 179, 190, 196, 206, 210, 216, 246, 251, 270, 279, 284, 298, 303, 310, 311, 318, 321, 322, 325, 332, 337, 340, 342, 351, 361, 361, 367, 374, 386, 386, 392, 394, 404, 420, 428, 444, 456, 463, 476, 481, 519, 524, 526, 531, 546, 578, 630, 630, 641, 644, 648, 695, 715], "q = (1/2, 0, 0)": [77, 104, 120, 126, 146, 178, 190, 198, 207, 208, 218, 224, 228, 230, 250, 251, 262, 264, 285, 288, 307, 309, 311, 324, 326, 332, 338, 349, 356, 359, 363, 366, 378, 386, 388, 395, 398, 406, 410, 420, 424, 437, 444, 446, 478, 481, 485, 487, 500, 502, 545, 548, 583, 600, 621, 622, 651, 665, 708, 711], "q = (0, 1/2, 0)": [80, 105, 115, 117, 160, 182, 191, 197, 203, 207, 216, 222, 223, 234, 238, 240, 266, 272, 282, 284, 297, 303, 316, 322, 332, 334, 336, 346, 347, 361, 367, 373, 379, 386, 391, 394, 404, 410, 413, 414, 435, 436, 438, 454, 464, 475, 486, 495, 506, 506, 540, 544, 585, 589, 616, 627, 649, 662, 690, 704], "q = (0, 0, 1/2)": [86, 105, 108, 120, 169, 174, 193, 201, 204, 208, 214, 216, 237, 241, 254, 262, 271, 275, 280, 282, 302, 303, 314, 317, 326, 331, 344, 344, 350, 356, 362, 366, 378, 383, 390, 395, 400, 409, 412, 419, 425, 432, 438, 452, 467, 475, 496, 499, 507, 521, 535, 540, 579, 588, 618, 622, 651, 662, 698, 702], "q = (0, 1/2, 1/2)": [91, 127, 143, 148, 151, 163, 170, 181, 197, 208, 217, 231, 243, 247, 254, 255, 272, 276, 280, 281, 290, 300, 308, 309, 320, 321, 336, 343, 348, 353, 359, 366, 369, 377, 378, 392, 393, 402, 415, 420, 422, 445, 446, 456, 458, 485, 495, 498, 505, 520, 543, 556, 567, 599, 612, 623, 644, 676, 689, 708], "q = (1/2, 0, 1/2)": [99, 132, 144, 154, 156, 161, 164, 175, 184, 211, 232, 232, 237, 248, 256, 259, 271, 272, 280, 286, 299, 300, 307, 317, 317, 321, 335, 337, 343, 345, 354, 364, 367, 372, 387, 388, 406, 408, 417, 425, 433, 437, 443, 448, 460, 467, 490, 493, 511, 531, 541, 567, 570, 602, 611, 616, 657, 681, 688, 714]}, "dispersion_cm-1": {"(ζ, 0, 0)": {"ζ = 0": [0, 0, 0, 143, 147, 165, 185, 207, 207, 212, 233, 236, 241, 246, 250, 260, 264, 290, 290, 301, 305, 312, 313, 322, 332, 335, 343, 349, 352, 366, 368, 378, 380, 383, 388, 392, 398, 401, 403, 416, 426, 430, 445, 446, 448, 468, 489, 503, 512, 517, 525, 541, 589, 612, 621, 627, 629, 653, 692, 713], "ζ = 1/4*": [52, 64, 108, 135, 145, 163, 185, 191, 199, 207, 221, 225, 239, 244, 260, 262, 266, 279, 291, 298, 305, 307, 312, 324, 330, 335, 342, 346, 351, 361, 366, 372, 378, 385, 388, 393, 395, 400, 411, 420, 425, 434, 440, 447, 458, 471, 492, 498, 506, 508, 533, 546, 587, 610, 618, 626, 637, 661, 699, 714], "ζ = 1/2": [77, 104, 120, 126, 146, 178, 190, 198, 207, 208, 218, 224, 228, 230, 250, 251, 262, 264, 285, 288, 307, 309, 311, 324, 326, 332, 338, 349, 356, 359, 363, 366, 378, 386, 388, 395, 398, 406, 410, 420, 424, 437, 444, 446, 478, 481, 485, 487, 500, 502, 545, 548, 583, 600, 621, 622, 651, 665, 708, 711]}, "(0, ζ, 0)": {"ζ = 0": [0, 0, 0, 143, 147, 164, 185, 207, 207, 212, 234, 236, 241, 246, 250, 260, 264, 289, 290, 305, 306, 309, 312, 322, 332, 335, 343, 351, 352, 362, 368, 378, 382, 383, 388, 388, 398, 399, 409, 421, 426, 433, 434, 446, 448, 468, 489, 503, 510, 518, 521, 541, 590, 612, 622, 627, 627, 653, 692, 701], "ζ = 1/4*": [50, 62, 109, 134, 151, 164, 174, 192, 197, 213, 224, 231, 240, 242, 248, 261, 274, 279, 287, 297, 299, 302, 312, 318, 330, 336, 343, 350, 355, 356, 365, 380, 381, 383, 390, 390, 397, 404, 410, 422, 426, 434, 435, 451, 454, 474, 490, 501, 506, 512, 530, 543, 583, 606, 617, 625, 640, 658, 692, 702], "ζ = 1/2": [80, 105, 115, 117, 160, 182, 191, 197, 203, 207, 216, 222, 223, 234, 238, 240, 266, 272, 282, 284, 297, 303, 316, 322, 332, 334, 336, 346, 347, 361, 367, 373, 379, 386, 391, 394, 404, 410, 413, 414, 435, 436, 438, 454, 464, 475, 486, 495, 506, 506, 540, 544, 585, 589, 616, 627, 649, 662, 690, 704]}, "(0, 0, ζ)": {"ζ = 0": [0, 0, 0, 143, 147, 164, 185, 207, 208, 212, 234, 236, 241, 246, 250, 260, 264, 290, 296, 302, 305, 307, 312, 325, 332, 334, 344, 350, 352, 357, 368, 378, 381, 383, 388, 388, 398, 400, 413, 417, 426, 434, 435, 446, 448, 468, 489, 503, 511, 518, 522, 541, 589, 612, 615, 627, 629, 653, 692, 706], "ζ = 1/4*": [53, 58, 111, 135, 139, 165, 185, 195, 203, 216, 218, 230, 235, 249, 257, 271, 277, 282, 286, 292, 294, 310, 317, 320, 330, 336, 340, 342, 346, 361, 366, 372, 375, 386, 389, 394, 401, 402, 411, 420, 425, 429, 437, 445, 460, 479, 487, 503, 509, 518, 526, 541, 584, 601, 615, 624, 640, 659, 694, 705], "ζ = 1/2": [86, 105, 108, 120, 169, 174, 193, 201, 204, 208, 214, 216, 237, 241, 254, 262, 271, 275, 280, 282, 302, 303, 314, 317, 326, 331, 344, 344, 350, 356, 362, 366, 378, 383, 390, 395, 400, 409, 412, 419, 425, 432, 438, 452, 467, 475, 496, 499, 507, 521, 535, 540, 579, 588, 618, 622, 651, 662, 698, 702]}}, "density_of_states": {"bin_width_cm-1": 40, "percent_of_modes": [0, 1, 2, 5, 6, 8, 7, 10, 11, 11, 9, 6, 6, 4, 3, 4, 3, 3], "percent_imaginary": 0.2}, "mean_frequency_cm-1": null, "zero_point_energy_meV_per_atom": null, "vibrational_entropy_J_per_K_mol_atoms": null, "isochoric_heat_capacity_J_per_K_mol_atoms": null}, "ground_state": {"method": "r²SCAN+U", "program": "our DFT code", "energy_above_hull_meV_per_atom": 4, "magnetic_order": "ferromagnetic", "kind_of_order_is_decided_in_this_method": false}, "notes_on_the_results": {"notes": ["There are imaginary modes at 1 of the 8 wavevectors that were calculated. The lowest calculated mode is 74i cm⁻¹ at q = (1/2, 1/2, 0). It has 52% of its kinetic energy on Sc and 48% on O. O moves furthest. So the crystal would distort at 0 K, unless zero-point motion prevents it. Heat can make such a structure stable, which harmonic phonons can't show.", "The sums over the modes don't count as values, since they need every mode to be real. With every imaginary mode, which is 0.2% of all, taken as a real one of the same size, the sums over the zone give a mean frequency of 369 cm⁻¹, a zero-point energy of 68.7 meV per atom, and at 298 K an entropy of 16.6 and a heat capacity of 19.0 J/(K·mol of atoms). The lowest gap in the spectrum runs from 681 to 688 cm⁻¹.", "The forces are those of its calculated ferromagnetic order at 0 K.", "Its d or f orbitals are ordered, and how its modes split depends on which of their states the search found.", "The remaining notes are on the crystal's structure and ground state.", "The crystal's relaxation began in space group R-3 with 20 atoms in the primitive cell, and didn't keep that symmetry.", "The magnetic order is undecided, since the lowest states are too close to rank with confidence.", "The gap depends on the order: in r²SCAN+U and on the same k-points, another state, with opposed spins and no net moment, has a gap that is 0.16 eV wider."]}, "run_times": {"this_property": ["Our DFT code, r²SCAN+U single point, 286 runs (spin-polarised): from 37 s (20 atoms, 128 k-points) to 4.3 min (40 atoms, 64 k-points) on 16 vCPUs (AMD EPYC), summing to 11 h.", "Our DFT code, PBEsol+U single point, 4 runs (20 atoms, spin-polarised): from 12 s (3×3×3 k-mesh, light settings) to 46 s (48 k-points) on 4 vCPUs (AMD EPYC), summing to 1.8 min.", "Our DFT code, PBEsol+U search for the lowest filling of the orbitals, 2 runs (20 atoms, spin-polarised, light settings): 22 s (16 k-points) and 1.9 min (12 k-points) on 4 vCPUs (AMD EPYC).", "Our DFT code, PBEsol+U relaxation, 2 runs (20 atoms, spin-polarised): 26 s (168 k-points, 2 steps) and 51 s (48 k-points, 11 steps) on 16 vCPUs (AMD EPYC).", "Our DFT code, PBEsol+U single point with band energies, 3 runs (20 atoms, 168 k-points, spin-polarised): from 18 s (bands at 44 k-points) to 42 s (bands at 174 k-points) on 16 vCPUs (AMD EPYC), summing to 80 s.", "Our DFT code, PBEsol+U DFPT permittivity and Born charges with their ground state (20 atoms, 72 k-points, 192-point k-mesh for the field's response in a reduced basis, spin-polarised): 5.5 min on 16 vCPUs (AMD EPYC).", "phonopy, phonon spectrum and thermal properties from given force constants (20 atoms): 9 s on 4 vCPUs (AMD EPYC).", "phonopy, phonon density of states from given force constants (20 atoms): 4 s on 4 vCPUs (AMD EPYC).", "phonopy, phonon dispersion from given force constants (20 atoms): 2 s on 4 vCPUs (AMD EPYC).", "Together these used 179 vCPU-hours."]}}